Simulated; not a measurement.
{"formula": "Hf2Al3C4", "space_group": "P6_3/mmc", "property": "phonon-limited electrical resistivity", "method": {"name": "An attempt at harmonic phonons and their coupling to the electrons by linear response in r²SCAN, without spin–orbit coupling", "program": "dft", "known_error": "In our tests, several metals that have been made had an imaginary phonon in PBEsol, and of the 48 that didn't, three had one in r²SCAN."}, "structure": {"cell": {"a": 3.324, "c": 22.055}, "sites": [["Hf", "4f", "1/3", "2/3", 0.5578], ["Al", "2c", "1/3", "2/3", 0.25], ["Al", "4e", 0, 0, 0.1588], ["C", "2a", 0, 0, 0], ["C", "2b", 0, 0, 0.25], ["C", "4f", "1/3", "2/3", 0.1273]], "relaxed_in": "r²SCAN", "starting_structure": "a calculated one from the Materials Project"}, "values": {"resistivity_300K_microohm_cm": null}, "ground_state": {"method": "r²SCAN", "program": "dft", "energy_above_hull_meV_per_atom": 0, "magnetic_order": "none"}, "notes_on_the_results": {"notes": ["No value is given. In r²SCAN it has an imaginary harmonic phonon, of 6.6i meV at q = (0.25, 0.25, 0) in the reciprocal axes of the cell that is given. The crystal may distort, or be held by its atoms' own motion, or the functional may be wrong. In that phonon, Al has 81% of the atoms' mean square displacement and C 18%. That displacement is 86% along c and 14% in the plane of a and b. Of the mean square motion between Al and its nearest neighbours (C), 1% is along the bonds and the rest across them."]}, "run_times": {"this_property": ["r²SCAN single point, 2 runs (18 atoms): 6 s (49 k-points) and 29 s (675 k-points) on 4 vCPUs (Intel Xeon).", "r²SCAN relaxation (18 atoms, 242 k-points, 3 steps): 9 s on 4 vCPUs (AMD EPYC 9R45).", "r²SCAN DFPT electron–phonon coupling with its ground state, Boltzmann resistivity and Eliashberg equations, stopped early after an imaginary phonon (18 atoms, 432 k-points, 16-point q-mesh): 3.9 min on 60 vCPUs (AMD EPYC).", "Together these used 4.0 vCPU-hours."]}}